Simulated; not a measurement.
{"material": "amorphous Si₄₃H₃₅C₂₂ at 2.335 g/cm³", "family": "covalent amorphous films", "design": {"base": "Si", "second": "H", "second_percent": 35, "third": "C", "third_percent": 22, "fourth": null, "fourth_percent": 0, "packing": 105}, "nominal_atomic_percent": {"C": 22.0, "H": 35.0, "Si": 43.0}, "method": "One cell of this glass, which learned potentials quenched from the melt and DFT then relaxed. One cell's values scatter about the glass's. Springs hindered gas molecules from forming while it was hot, and where there is Si they also hinder any O from bonding to C or H. The density is an input. So fast a quench leaves far more dangling bonds than a real film has, and the composition may really crystallise or unmix. VASP then calculated the cells in r²SCAN+rVV10 at one k-point, without spin. A cell counts as relaxed if no force is over 0.15 eV/Å. A learned potential proposes how the ions follow a strain or a field, and directions in which it slides are pinned. That can leave one cell's modulus a fifth too high. The moduli are Voigt's averages, an upper bound. Neighbours are counted within 0.4 Å of the sum of their covalent radii but not across four-membered rings, and their means are over the atoms other than hydrogen. The mean bond length averages each kind of bond's median, and leaves out bonds to hydrogen. The formation energy is from the elements' crystals and molecules, whose runs had their own cutoff and k-meshes, with no correction. The electrons' responses are plain r²SCAN's. The spectrum is of independent electrons on a finer mesh, with the empty bands raised by HSE06's shift. The index is at 633 nm, from ε∞ in a finite field, with that spectrum's dispersion. A defect's absorption can pull a cell's index below √ε∞.", "check_against_measurements": {"summary": "Against measurements on deposited films, at their measured densities, this method's mean error, and its root-mean-square error in a change, were: Young's modulus 15% high and 31% (9 cases, and 4 with no value); index 31% high and 76% (10 cases, and 7 with no value); dielectric constant κ 4% low and 23% (13 cases, and 1 with no value). Over amorphous materials of all sorts, they were 1% high and 2% for 50 bond lengths, and 1% high and 13% for 53 coordination numbers. The index did no better than predicting no change. No formation energy or thermal conductivity was compared.", "properties": {"Young's modulus": {"bar": "missed, with an error in a change of 31%, against a bar of 22% and 143% for predicting no change", "least_change_taken_as_resolved": "37%"}, "dielectric constant κ": {"bar": "missed, with an error in a change of 23%, against a bar of 15% and 40% for predicting no change", "least_change_taken_as_resolved": "27%"}, "mean bond length": {"bar": "missed, with an error in a change of 2.7% among films, against a bar of 2% and 22% for predicting no change", "least_change_taken_as_resolved": "4%"}, "mean coordination number": {"bar": "missed, with an error in a change of 13% (15% among films), against a bar of 10% and 69% for predicting no change", "least_change_taken_as_resolved": "17%"}}, "failed": {"refractive index": "an error in a change of 76%, against a bar of 3.5% and 18% for predicting no change"}}, "caution": "Some of these results are doubtful; see the notes after them.", "atoms_in_the_cell": {"C": 29, "H": 46, "Si": 57}, "density_g_per_cm3": 2.335, "youngs_modulus_gpa": 115.653, "mean_coordination": 4.023, "mean_bond_length_angstrom": 2.125, "formation_energy_ev_per_atom": 0.128, "pressure_gpa": 4.923, "bulk_modulus_gpa": 85.271, "shear_modulus_gpa": 45.392, "failures": [], "structure_from_the_learned_potential": {"cubic_cell_side_angstrom": 11.238, "positions_angstrom": {"C": [[5.661, 10.128, 5.523], [1.578, 4.999, 6.16], [5.973, 10.534, 6.94], [6.862, 0.249, 2.983], [2.029, 6.811, 3.705], [3.998, 0.84, 10.657], [5.479, 8.99, 0.566], [0.898, 3.805, 3.541], [4.384, 2.026, 5.57], [5.004, 7.129, 8.079], [4.743, 8.924, 5.197], [6.677, 3.097, 1.086], [2.832, 10.946, 7.502], [2.334, 6.747, 0.661], [3.216, 2.72, 5.206], [3.826, 4.363, 2.767], [4.445, 5.837, 5.416], [3.857, 4.6, 1.23], [2.437, 7.904, 6.639], [2.884, 8.713, 9.586], [2.53, 1.494, 2.534], [3.898, 0.856, 2.647], [3.956, 2.839, 8.491], [3.439, 9.407, 4.479], [4.257, 4.083, 7.687], [2.287, 5.894, 8.917], [5.707, 2.349, 5.107], [5.346, 7.604, 11.084], [4.958, 6.965, 2.621]], "H": [[3.731, 11.207, 0.004], [2.812, 9.81, 1.333], [4.427, 3.837, 0.709], [4.525, 1.541, 0.055], [3.633, 9.459, 3.408], [5.287, 9.606, 9.263], [1.518, 0.682, 10.768], [3.097, 1.306, 10.284], [5.242, 10.988, 5.002], [0.659, 2.483, 1.067], [5.939, 2.556, 0.504], [2.36, 2.301, 5.755], [4.648, 1.556, 2.279], [3.005, 2.38, 8.233], [2.36, 1.691, 1.47], [7.443, 2.386, 1.392], [6.54, 2.2, 9.337], [4.145, 0.622, 3.678], [4.528, 9.524, 0.509], [4.709, 5.231, 10.041], [4.021, 11.177, 2.078], [6.446, 0.247, 10.818], [6.216, 3.506, 1.977], [7.027, 0.544, 1.949], [6.12, 0.909, 3.387], [5.301, 4.027, 7.361], [4.826, 4.034, 3.08], [4.645, 0.555, 9.836], [2.784, 9.56, 10.268], [6.092, 3.222, 5.696], [3.183, 10.416, 4.807], [4.335, 1.348, 6.41], [6.518, 9.741, 7.453], [5.771, 2.694, 4.077], [6.474, 10.47, 2.986], [10.835, 5.942, 4.6], [5.262, 8.377, 4.402], [4.729, 2.088, 8.34], [3.93, 3.035, 9.563], [3.442, 0.097, 8.31], [5.108, 10.766, 7.543], [3.341, 11.042, 6.553], [5.661, 8.887, 1.637], [6.442, 1.573, 5.307], [6.625, 0.174, 6.953], [6.623, 9.942, 5.038]], "Si": [[8.488, 0.348, 3.887], [9.114, 7.955, 11.137], [9.822, 0.73, 0.179], [1.972, 8.314, 4.861], [8.831, 2.871, 3.794], [9.534, 1.648, 9.268], [10.572, 7.198, 7.543], [9.738, 5.051, 7.612], [6.361, 5.576, 5.471], [6.708, 6.652, 2.415], [8.641, 7.525, 3.411], [7.449, 7.654, 5.942], [9.738, 4.721, 0.835], [10.154, 6.828, 1.736], [1.148, 0.484, 7.537], [1.521, 6.453, 7.307], [8.854, 10.001, 0.89], [1.388, 4.42, 9.697], [0.221, 3.762, 6.715], [0.247, 0.495, 5.359], [7.479, 4.754, 7.512], [1.263, 7.402, 2.035], [7.576, 4.347, 0.02], [9.481, 9.665, 3.117], [1.039, 0.412, 3.032], [1.356, 9.742, 1.651], [0.492, 2.452, 8.621], [7.032, 6.681, 0.071], [6.823, 10.075, 11.054], [9.208, 10.586, 8.113], [2.119, 4.855, 0.611], [4.12, 5.598, 8.731], [11.115, 9.463, 4.76], [7.782, 4.97, 3.705], [10.898, 7.535, 9.789], [3.367, 4.468, 6.126], [0.527, 10.83, 10.948], [7.692, 3.147, 9.231], [9.491, 8.82, 6.331], [7.884, 8.969, 9.297], [8.76, 3.007, 6.18], [1.921, 7.261, 10.182], [10.461, 5.198, 9.908], [4.678, 8.278, 9.471], [2.232, 9.241, 7.924], [9.142, 6.191, 5.299], [4.266, 7.505, 6.397], [2.628, 3.115, 3.44], [0.401, 3.789, 1.739], [1.021, 5.431, 4.43], [3.839, 6.063, 3.661], [4.232, 6.533, 1.004], [11.011, 2.779, 4.651], [10.164, 1.389, 2.412], [0.111, 9.945, 8.763], [9.156, 0.7, 6.127], [6.91, 7.066, 8.131]]}}, "structure_relaxed_by_dft": {"cubic_cell_side_angstrom": 11.238, "positions_angstrom": {"C": [[5.638, 10.188, 5.577], [1.502, 5.013, 6.145], [5.975, 10.614, 6.987], [6.833, 0.173, 3.033], [2.035, 6.807, 3.717], [3.956, 0.898, 10.671], [5.444, 9.004, 0.565], [0.876, 3.841, 3.529], [4.393, 2.077, 5.521], [5.001, 7.148, 8.082], [4.74, 8.969, 5.238], [6.676, 3.019, 1.018], [2.871, 10.927, 7.539], [2.328, 6.665, 0.671], [3.186, 2.774, 5.221], [3.842, 4.365, 2.785], [4.445, 5.859, 5.43], [3.905, 4.573, 1.244], [2.431, 7.884, 6.637], [2.868, 8.675, 9.596], [2.536, 1.5, 2.532], [3.921, 0.886, 2.625], [4.046, 2.835, 8.483], [3.438, 9.423, 4.495], [4.262, 4.096, 7.674], [2.291, 5.872, 8.919], [5.696, 2.43, 5.029], [5.344, 7.602, 11.084], [4.891, 7.024, 2.616]], "H": [[3.69, 11.219, 11.189], [2.862, 9.754, 1.314], [4.514, 3.823, 0.75], [4.397, 1.587, 0.147], [3.647, 9.458, 3.422], [5.277, 9.614, 9.276], [1.537, 0.585, 10.731], [3.063, 1.348, 10.253], [5.196, 11.04, 5.058], [0.439, 2.41, 1.224], [5.905, 2.535, 0.421], [2.344, 2.327, 5.772], [4.673, 1.58, 2.239], [3.074, 2.371, 8.304], [2.311, 1.723, 1.477], [7.454, 2.267, 1.194], [6.557, 2.18, 9.295], [4.169, 0.678, 3.666], [4.472, 9.509, 0.49], [4.739, 5.225, 10.041], [4.03, 11.186, 2.08], [6.399, 0.272, 10.894], [6.27, 3.332, 1.979], [6.926, 0.57, 2.022], [6.069, 0.732, 3.541], [5.284, 4.074, 7.273], [4.84, 4.053, 3.134], [4.679, 0.69, 9.888], [2.75, 9.532, 10.269], [5.997, 3.468, 5.382], [3.157, 10.438, 4.802], [4.365, 1.376, 6.346], [6.576, 9.847, 7.475], [5.769, 2.553, 3.947], [6.519, 10.366, 2.97], [10.776, 6.021, 4.447], [5.289, 8.422, 4.46], [4.81, 2.091, 8.249], [4.123, 3.022, 9.557], [3.467, 0.037, 8.382], [5.125, 10.805, 7.628], [3.425, 11.022, 6.613], [5.598, 8.893, 1.641], [6.487, 1.771, 5.382], [6.593, 0.285, 6.968], [6.602, 10.021, 5.086]], "Si": [[8.493, 0.296, 3.895], [9.065, 7.882, 11.187], [9.831, 0.63, 0.163], [1.97, 8.308, 4.865], [8.876, 2.826, 3.584], [9.544, 1.663, 9.288], [10.594, 7.272, 7.688], [9.725, 5.162, 7.707], [6.395, 5.536, 5.478], [6.633, 6.653, 2.421], [8.53, 7.526, 3.463], [7.542, 7.702, 5.892], [9.692, 4.73, 0.896], [10.145, 6.81, 1.821], [1.181, 0.491, 7.511], [1.491, 6.457, 7.325], [8.81, 9.939, 0.91], [1.416, 4.362, 9.686], [0.119, 3.779, 6.717], [0.307, 0.393, 5.325], [7.487, 4.826, 7.546], [1.27, 7.36, 2.04], [7.558, 4.332, 0.005], [9.466, 9.609, 3.151], [1.1, 0.351, 3.034], [1.4, 9.701, 1.629], [0.509, 2.447, 8.579], [7.014, 6.65, 0.118], [6.789, 10.095, 11.094], [9.218, 10.671, 8.101], [2.168, 4.768, 0.59], [4.134, 5.608, 8.732], [11.084, 9.329, 4.802], [7.793, 4.984, 3.617], [10.885, 7.449, 9.925], [3.331, 4.475, 6.129], [0.533, 10.744, 10.919], [7.693, 3.148, 9.2], [9.528, 8.849, 6.423], [7.923, 9.042, 9.312], [8.928, 3.16, 5.937], [1.912, 7.218, 10.208], [10.498, 5.14, 9.971], [4.665, 8.281, 9.48], [2.222, 9.215, 7.93], [9.097, 6.046, 5.315], [4.263, 7.52, 6.407], [2.617, 3.13, 3.444], [0.389, 3.823, 1.734], [0.976, 5.465, 4.403], [3.831, 6.086, 3.673], [4.217, 6.525, 1.006], [11.047, 2.704, 4.613], [10.206, 1.23, 2.395], [0.116, 9.974, 8.685], [9.287, 0.784, 6.029], [6.91, 7.144, 8.075]]}}, "notes_on_the_results": {"known_limit": "A later test found that the cells of amorphous Si₄₃H₃₅C₂₂ at 2.335 g/cm³ (a packing of 105) have partly unmixed. On average, Si is 69% of the atoms in a cell's richer half and 27% in the other, where a random mix would give about 50% and 36%. The means over the cells may therefore depend on their size, and needn't be a uniform film's. "}, "run_times": ["melt and quenches on learned NEPs in LAMMPS, and an anneal on PET-MAD-S 1.6, 6 runs (131 to 132 atoms): 5,481 to 6,218 s each on 4 vCPUs (AMD EPYC, Intel Xeon).", "r²SCAN+rVV10 relaxation in VASP, 6 runs (131 to 132 atoms): 498 to 824 s each on 16 vCPUs (AMD EPYC, Intel Xeon).", "r²SCAN response to a field in VASP, with no result: 68 s on 16 vCPUs (AMD EPYC).", "r²SCAN+rVV10 elastic constants in VASP, 6 runs (131 to 132 atoms): 933 to 1,345 s each on 16 vCPUs (AMD EPYC, Intel Xeon).", "HSE06 levels in VASP, 4 runs (131 to 132 atoms): 109 to 132 s each on 16 vCPUs (AMD EPYC, Intel Xeon).", "r²SCAN optical spectrum in VASP, 4 runs (131 to 132 atoms): 377 to 510 s each on 16 vCPUs (AMD EPYC, Intel Xeon).", "r²SCAN response to a field in VASP, 3 runs (131 to 132 atoms): 1,087 to 2,911 s each on 16 vCPUs (AMD EPYC).", "r²SCAN+rVV10 force constants in VASP, 3 runs (131 to 132 atoms): 454 to 772 s each on 16 vCPUs (AMD EPYC, Intel Xeon)."]}